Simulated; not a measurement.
{"formula": "InSbS", "space_group": "Cm", "property": "surface energy and band edges", "of": {"face": "(1 0 -1)", "terminations": ["S, with S (out of SbS) at 0.18 Å and In at 0.94 Å beneath it as cut", "Sb, with Sb (out of SbS) at 0.54 Å and In at 2.69 Å beneath it as cut"]}, "method": {"name": "r²SCAN+rVV10 on a slab", "program": "dft"}, "notes": ["The cut isn't flat, but goes round some atoms.", "The cut breaks 2.2 In–Sb (2.86 Å) bonds per nm², for the two new faces together.", "The slab's two sides differ, so its energy and stress are their means, and any pair of numbers is in the order of the terminations.", "The slab is bare and stoichiometric. A learned potential (PET-OMat) chose its cut.", "The values leave out spin–orbit coupling.", "The remaining notes are on the crystal's structure and ground state.", "Without spin–orbit coupling, a narrow gap in r²SCAN+rVV10 of a compound of Sb, Te, Hg or Tl can be too wide as well as too narrow."], "caution": "Some of these results are doubtful; see the notes after them.", "values": {"mean_surface_energy_J_per_m2": null, "ionisation_energy_eV": null, "electron_affinity_eV": null}, "structure": {"cell": {"a": 12.817, "b": 4.022, "c": 7.246, "beta": 116.95}, "sites": [["In", "2a", 0, 0, 0], ["In", "2a", 0.2284, 0, 0.6379], ["Sb", "2a", 0.2304, 0, 0.0294], ["Sb", "2a", 0.8893, 0, 0.2636], ["S", "2a", 0.4455, 0, 0.7499], ["S", "2a", 0.6428, 0, 0.4222]], "relaxed_in": "r²SCAN+rVV10", "starting_structure": "a calculated one from the Alexandria database", "slab": {"atoms": 36, "thickness_A": 21.6, "surface_cell": {"a": 4.02, "b": 11.52, "gamma": 90.0}}}, "ground_state": {"method": "r²SCAN+rVV10", "program": "dft", "energy_above_hull_meV_per_atom": 70, "magnetic_order": "none"}, "notes_on_the_results": {"notes": ["As cut, the slab has an electric field inside, from a polar cut or from charge that passes between its sides, and it wasn't relaxed. Another termination of this face needn't have one. Such a field tilts a slab's levels, and makes its energy depend on its thickness. So its figures are unreliable, and none is given as a value.", "The remaining notes are on the crystal's structure and ground state.", "The crystal lies 70 meV per atom above another structure of this formula, one from our own calculations in space group Pnma."], "on_the_method": {"known_error": "None applies, since it gives no value."}}, "run_times": {"this_property": ["The learned potential PET-OMat, first guess at the structure, which DFT may not use (6 atoms): 7 s on 4 vCPUs (AMD EPYC).", "The learned potential PET-OMat, screening and relaxations of candidate slabs, 5 runs (at most 128 atoms): from 50 s (1 face) to 5.4 min (13 faces) on 16 vCPUs, summing to 10 min.", "r²SCAN+rVV10 single point, 15 runs: from 13 s (24 atoms, 15 k-points, cell with vacuum) to 1.8 min (48 atoms, 56 k-points, cell with vacuum) on 16 vCPUs (AMD EPYC), summing to 10 min.", "r²SCAN+rVV10 single point, 7 runs: from 8 s (6 atoms, 60 k-points) to 39 s (18 atoms, 15 k-points, cell with vacuum) on 4 vCPUs (AMD EPYC), summing to 1.8 min.", "r²SCAN+rVV10 relaxation in a fixed cell, 2 runs (cell with vacuum): 46 s (36 atoms, 6 k-points, 9 steps) and 76 s (54 atoms, 8 k-points, 8 steps) on 16 vCPUs (AMD EPYC).", "r²SCAN+rVV10 single point with band energies (54 atoms, 12 k-points, bands at 17 k-points, cell with vacuum): 1.7 min on 16 vCPUs (AMD EPYC).", "r²SCAN+rVV10 single point with band energies, 2 runs (6 atoms, bands at 1 k-point): 6 s (45 k-points) and 10 s (108 k-points) on 4 vCPUs (AMD EPYC).", "HSE06 single point with band energies (6 atoms, 108 k-points, bands at 6 k-points): 24 s on 16 vCPUs (AMD EPYC).", "HSE06 single point (36 atoms, 6 k-points, cell with vacuum): 99 s on 16 vCPUs (AMD EPYC).", "Together these used 7.2 vCPU-hours.", "These runs were for 6 cuts of its faces together."]}}